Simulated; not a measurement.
{"formula": "Pd5GaP", "space_group": "P4/mmm", "property": "band gap", "method": {"name": "HSE06, without phonons or spin–orbit coupling", "program": "dft", "known_error": "In our tests HSE06 closed several narrow gaps, of up to 0.3 eV, and an optical one of 0.75 eV. A zero can also be false where the real crystal has a lower symmetry."}, "structure": {"cell": {"a": 3.897, "c": 6.802}, "sites": [["Pd", "1a", 0, 0, 0], ["Pd", "4i", 0, 0.5, 0.2911], ["Ga", "1c", 0.5, 0.5, 0], ["P", "1b", 0, 0, 0.5]], "relaxed_in": "r²SCAN", "starting_structure": "a calculated one from the Materials Project"}, "values": {"band_gap_eV": 0.0}, "ground_state": {"method": "r²SCAN", "program": "dft", "energy_above_hull_meV_per_atom": 0, "band_gap_eV": 0.0, "magnetic_order": "none"}, "run_times": {"this_property": ["HSE06 single point with band energies (7 atoms, 144 k-points, bands at 4 k-points): 64 s on 16 vCPUs (AMD EPYC)."]}}